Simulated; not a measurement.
{"formula": "YbRu2P2", "space_group": "I4/mmm", "property": "Mössbauer parameters", "of": {"nucleus": "99Ru"}, "method": {"name": "r²SCAN", "program": "dft", "known_error": "In our tests its isomer shifts missed 11 measured ones by 0.06 mm/s on average, of a range of 1.9."}, "notes": ["The parameters are for atoms at rest. Velocities are for the γ ray of 89.4 keV. The coupling is eQVzz, for the excited level's tabulated quadrupole moment Q of +231 mb (Stone, IAEA, INDC(NDS)-0833, 2021).", "The isomer shift is against Ru metal, from the density at the nucleus by a straight line that is fitted to the measured shifts of 11 sites. Four of those are complex ions, which we calculated in salts of our own choice. We haven't compared this nucleus's calculated couplings with measured ones.", "Spin–orbit coupling is left out, which can move the gradients at and beside Yb. In our tests it moved some heavy elements' by next to nothing, and Bi's in Bi₂Se₃ by over half.", "The remaining notes are on the crystal's structure and ground state.", "r²SCAN binds trivalent Yb too weakly, by about 0.6 eV for each Yb atom beyond its usual error, and divalent YbCl₂ by 0.4, in our tests against measurement. It also puts Yb's filled 4f levels too high, which narrows the gap of a compound of divalent Yb or closes it."], "caution": "The crystal's structure or ground state is in some doubt; see the notes after the results.", "values": {"sites": {"Ru": {"isomer_shift_mm_per_s": -0.43, "quadrupole_coupling_mm_per_s": 0.11, "Vzz_1e21_V_per_m2": 1.36, "asymmetry": 0, "Vzz_axis": "along c"}}}, "structure": {"cell": {"a": 4.031, "c": 9.579}, "sites": [["Yb", "2a", 0, 0, 0], ["Ru", "4d", 0, 0.5, 0.25], ["P", "4e", 0, 0, 0.3719]], "relaxed_in": "r²SCAN", "starting_structure": "a calculated one from the Materials Project"}, "ground_state": {"method": "r²SCAN", "program": "dft", "energy_above_hull_meV_per_atom": 0, "magnetic_order": "none"}, "notes_on_the_results": {"notes": ["By Löwdin's projections, Ru's d orbitals hold 7.53 electrons, and dxy + dx²−y² − (dxz + dyz)/2 − dz² is −0.18, with z along the axis of Vzz. These counts move charge from anions to cations, so they compare only between sites with like neighbours, and to about 0.03 electron. A positive imbalance makes Vzz more positive, but uneven p orbitals, which aren't counted, often outweigh it.", "The remaining notes are on the crystal's structure and ground state.", "Spin–orbit coupling takes the ground state's density of states at the Fermi level from 0.45 to 0.75 per eV per atom. So large a change may come from a sharp peak, and is then unreliable."]}, "run_times": {"this_property": ["r²SCAN single point with electric field gradients, 2 runs (5 atoms): 22 s (3,087 k-points) and 34 s (4,800 k-points) on 4 vCPUs (AMD EPYC).", "r²SCAN single point (5 atoms, 1,152 k-points): 15 s on 4 vCPUs (AMD EPYC).", "Together these used 4.7 vCPU-minutes."]}}